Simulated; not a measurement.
{"formula": "Na3Pu2ZrS6", "space_group": "C2/m", "property": "band gap", "method": {"name": "HSE06, without phonons or spin–orbit coupling", "program": "dft"}, "notes": ["HSE06 exaggerates a metal's splitting of the spins, and can make a half-metal of one that really has no such gap, or no moments.", "The calculation keeps the crystal's symmetry, so it could miss a gap that needs orbitals or charges to order, or atoms to pair.", "The remaining notes are on the crystal's structure and ground state.", "A partly filled 5f shell has several states in r²SCAN, and a calculation can end in one that is up to 0.1 eV per atom above the lowest, with another gap and another ranking of the magnetic orders. In our tests, r²SCAN's volumes for metals with moments on plutonium ran from 6% too small to 10% too large.", "The ground state's moments on plutonium are the spins alone, without the orbital moments that spin–orbit coupling brings. The real moments on plutonium, and their order, may be quite different, and in many such metals they vanish.", "DFT can miss strong correlation in the 5f bands of plutonium, so the real states at the Fermi level may be quite different.", "r²SCAN can give a metal moments that are too large, or that the real one lacks, and can choose the wrong order."], "caution": "Some of these results are doubtful; see the notes after them.", "structure": {"cell": {"a": 6.836, "b": 12.004, "c": 7.006, "beta": 109.35}, "sites": [["Na", "2a", 0, 0, 0], ["Na", "4g", 0, 0.3324, 0], ["Pu", "4h", 0, 0.1661, 0.5], ["Zr", "2d", 0, 0.5, 0.5], ["S", "4i", 0.2605, 0, 0.7274], ["S", "8j", 0.2322, 0.3439, 0.7286]], "relaxed_in": "r²SCAN", "starting_structure": "a calculated one from the Alexandria database"}, "values": {"band_gap_eV": 0.0, "gap_of_one_spin_eV": 3.37}, "ground_state": {"method": "r²SCAN", "program": "dft", "energy_above_hull_meV_per_atom": 13, "band_gap_eV": 0.0, "band_gap_with_spin_orbit_eV": 0.0, "magnetic_order": "ferromagnetic", "kind_of_order_is_decided_in_this_method": false}, "notes_on_the_results": {"notes": ["It is a half-metal in HSE06: the minority spin has a gap of 3.37 eV, with the Fermi level about 3.0 eV above the gap's lower edge.", "In r²SCAN it is a half-metal too.", "The remaining notes are on the crystal's structure and ground state.", "The magnetic order is undecided, since the lowest states are too close to rank with confidence."], "on_the_method": {"known_error": "In our tests HSE06 and r²SCAN disagreed on which magnets are half-metals, as on Co₂MnSi and Co₂FeSi, and we have no test of one spin's gap against measurement."}}, "run_times": {"this_property": ["HSE06 single point with band energies (12 atoms, 4×4×4 k-mesh, bands at 6 k-points, spin-polarised): 8.2 min on 16 vCPUs (Intel Xeon).", "HSE06 single point with band energies (12 atoms, 4×4×4 k-mesh, bands at 6 k-points, spin-polarised): 16 min on 32 vCPUs (Intel Xeon).", "PBEsol+U single point, 3 runs (12 atoms, 12 k-points, spin-polarised): 11 to 24 s each on 4 vCPUs (Intel Xeon), summing to 51 s.", "PBEsol+U search for the lowest filling of the orbitals (12 atoms, 12 k-points, spin-polarised, light settings): 2.8 min on 4 vCPUs (Intel Xeon).", "Together these used 11 vCPU-hours."]}}